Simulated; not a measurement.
{"formula": "Ba3MgRuIrO9", "space_group": "P-3m1", "property": "electric field gradients and quadrupole couplings", "method": {"name": "r²SCAN", "program": "dft", "known_error": "These runs use the DFT code's usual PAW data, as the ground state did."}, "notes": ["The gradients are for atoms at rest. Vzz is the tensor's principal value of largest size. A coupling is the size of eQVzz/h, for the isotope's tabulated quadrupole moment Q (Stone, IAEA, INDC(NDS)-0833, 2021). A site's number counts its element's sites in the structure's order.", "Spin–orbit coupling is left out, which can move the gradients at and beside Ir. In our tests it moved some heavy elements' by next to nothing, and Bi's in Bi₂Se₃ by over half.", "The remaining notes are on the crystal's structure and ground state.", "The magnetic orders were compared without spin–orbit coupling, which is strong on Ru and Ir, and can change which is lowest.", "r²SCAN can choose the wrong magnetic order, or give one to a crystal that really has none."], "caution": "The crystal's structure or ground state is in some doubt; see the notes after the results.", "structure": {"cell": {"a": 5.773, "c": 14.212}, "sites": [["Ba", "2c", 0, 0, 0.2488], ["Ba", "2d", "1/3", "2/3", 0.0883], ["Ba", "2d", "1/3", "2/3", 0.41], ["Mg", "1a", 0, 0, 0], ["Mg", "1b", 0, 0, 0.5], ["Ru", "2d", "1/3", "2/3", 0.6531], ["Ir", "2d", "1/3", "2/3", 0.8448], ["O", "6i", 0.1717, 0.8283, 0.583], ["O", "6i", 0.1709, 0.8291, 0.9181], ["O", "6i", 0.484, 0.516, 0.7498]], "relaxed_in": "r²SCAN", "starting_structure": "a calculated one from the Materials Project"}, "values": {"sites": {"Ba1": {"Vzz_1e21_V_per_m2": 1.53, "asymmetry": 0.58, "isotope": "137Ba", "quadrupole_coupling_size_MHz": 8.71, "highest_NQR_line_MHz": 4.59}, "Ba2": {"Vzz_1e21_V_per_m2": 4.0, "asymmetry": 0.37, "isotope": "137Ba", "quadrupole_coupling_size_MHz": 22.8, "highest_NQR_line_MHz": 11.7}, "Ba3": {"Vzz_1e21_V_per_m2": 3.46, "asymmetry": 0.19, "isotope": "137Ba", "quadrupole_coupling_size_MHz": 19.7, "highest_NQR_line_MHz": 9.93}, "Mg1": {"Vzz_1e21_V_per_m2": 0.38, "asymmetry": 0.63, "isotope": "25Mg", "quadrupole_coupling_size_MHz": 1.81, "highest_NQR_line_MHz": 0.509}, "Mg2": {"Vzz_1e21_V_per_m2": 0.27, "asymmetry": 0.48, "isotope": "25Mg", "quadrupole_coupling_size_MHz": 1.28, "highest_NQR_line_MHz": 0.368}, "Ru": {"Vzz_1e21_V_per_m2": -0.96, "asymmetry": 0.34, "isotope": "101Ru", "quadrupole_coupling_size_MHz": 10.7, "highest_NQR_line_MHz": 3.14}, "Ir": {"Vzz_1e21_V_per_m2": -13.7, "asymmetry": 0.28, "Vzz_axis": "towards a neighbouring O", "isotope": "191Ir", "quadrupole_coupling_size_MHz": 271, "highest_NQR_line_MHz": 137}, "O1": {"Vzz_1e21_V_per_m2": 6.34, "asymmetry": 0.12, "isotope": "17O", "quadrupole_coupling_size_MHz": 3.92, "highest_NQR_line_MHz": 1.17}, "O2": {"Vzz_1e21_V_per_m2": 8.92, "asymmetry": 0.08, "isotope": "17O", "quadrupole_coupling_size_MHz": 5.52, "highest_NQR_line_MHz": 1.65}, "O3": {"Vzz_1e21_V_per_m2": -7.55, "asymmetry": 0.44, "isotope": "17O", "quadrupole_coupling_size_MHz": 4.68, "highest_NQR_line_MHz": 1.35}}}, "ground_state": {"method": "r²SCAN", "program": "dft", "energy_above_hull_meV_per_atom": 3, "magnetic_order": "antiferromagnetic"}, "notes_on_the_results": {"notes": ["By Löwdin's projections in the DFT code, Ir's d orbitals hold 6.83 electrons, and dxy + dx²−y² − (dxz + dyz)/2 − dz² is −0.25, with z along the axis of Vzz. These counts move charge from anions to cations, so they compare only between sites with like neighbours, and to about 0.03 electron. A positive imbalance makes Vzz more positive, but uneven p orbitals, which aren't counted, often outweigh it.", "The gradient at Ir is less sure than the known error says.", "The gradients are those of the magnetic state, whose order, uneven filling of the orbitals or slight distortion can give a site a gradient or an asymmetry that the structure's symmetry forbids. Where it makes a site's atoms differ, the largest is given. Vzz runs from +7.63 to +8.92 at O2 and from −7.55 to −7.00 at O3. An NQR line leaves out the hyperfine field of that order, which would split it.", "The gradient at Ir or Ru depends on how its open d shell is filled, which spin–orbit coupling, left out here, can change. In our tests on four salts of Fe with nearly degenerate d orbitals, the splittings were mostly 1.6 to 3 times too large.", "The remaining notes are on the crystal's structure and ground state.", "In its magnetic order, a distortion strains the crystal by up to 0.4% and shifts atoms by up to 0.02 Å, which is averaged out in the structure that is given.", "Without a U, the gap in r²SCAN of a compound with moments on an open d shell can be several times too narrow.", "We don't give the band gap with spin–orbit coupling, which is in doubt."]}, "run_times": {"this_property": ["r²SCAN single point with electric field gradients (60 atoms, 64 k-points, spin-polarised): 77 s on 16 vCPUs (Intel Xeon).", "r²SCAN single point (60 atoms, 64 k-points, spin-polarised): 3.5 min on 16 vCPUs (AMD EPYC).", "Together these used 77 vCPU-minutes."]}}